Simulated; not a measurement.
{"formula": "AlPS4", "space_group": "P-42c", "property": "Seebeck coefficient against doping and temperature", "of": {"carriers": "electrons"}, "method": {"name": "Boltzmann equation at a constant relaxation time, on HSE06's bands with spin–orbit coupling, as our own script fitted them to its levels and r²SCAN's", "program": "The DFT code and BoltzTraP2 26.3.1", "known_error": "In our only tests with gaps over 1 eV in r²SCAN, on three oxides and TiCoSb, whose gaps reach 2.2 eV, it fell short of all 14 measured coefficients, typically by a third. Our checks add no k-points between the lines that a note describes, so a value can occasionally be off by several times what they show, above all where many bands cross near an edge, as in a supercell."}, "notes": ["Each mass is that of one parabolic band with as many electrons and the same conductivity or Seebeck coefficient.", "The values without an axis are for grains of all orientations side by side.", "While one sign of carrier conducts, the coefficient depends on how the relaxation time changes with energy, and not on its length. The second set of values has scattering in proportion to the density of states, which in doped crystals missed measurements by more, nearly always falling short, and sometimes had the wrong sign.", "The highest power factor is sought among the dopings of 10¹⁷ to 10²¹ per cm³ that give the coefficient the carriers' own sign, and leave the Fermi level within 0.5 eV of the gap.", "Doping only moves the Fermi level in the static crystal's bands, which is crude at 10²¹ per cm³. Phonon drag and polarons are left out, and whether the crystal can be so doped or so heated isn't calculated.", "The remaining notes are on the crystal's structure and ground state.", "The gap in r²SCAN+rVV10 is typically 20 to 30% too narrow, by our tests."], "structure": {"cell": {"a": 5.678, "c": 8.967}, "sites": [["Al", "2a", 0, 0, 0.25], ["P", "2b", 0.5, 0, 0.25], ["S", "8n", 0.2042, 0.2764, 0.6235]], "relaxed_in": "r²SCAN+rVV10", "starting_structure": "a calculated one from the Materials Project"}, "values": {"net_doping_per_cm3": [1e+18, 1e+19, 1e+20, 1e+21], "seebeck_coefficient_microvolt_per_K": {"300 K": [-530, -333, -151, -42], "600 K": [-622, -425, -233, -83], "900 K": [-683, -485, -290, -120]}, "seebeck_coefficient_with_scattering_by_density_of_states_microvolt_per_K": {"300 K": [-480, -285, -108, 12], "600 K": [-564, -366, -174, -11], "900 K": [-618, -420, -224, -49]}, "seebeck_coefficient_by_axis_microvolt_per_K": {"a": {"300 K": [-533, -336, -154, -47], "600 K": [-629, -432, -240, -94], "900 K": [-695, -497, -303, -137]}, "c": {"300 K": [-527, -330, -148, -36], "600 K": [-616, -418, -226, -71], "900 K": [-671, -472, -277, -102]}}, "conductivity_over_relaxation_time_1e18_per_ohm_m_s": {"300 K": [0.022, 0.22, 2.1, 15], "600 K": [0.019, 0.19, 1.8, 12], "900 K": [0.014, 0.14, 1.4, 9.9]}, "conductivity_over_relaxation_time_by_axis_1e18_per_ohm_m_s": {"a": {"300 K": [0.015, 0.15, 1.5, 11], "600 K": [0.013, 0.13, 1.3, 9.3], "900 K": [0.01, 0.1, 1.0, 7.8]}, "c": {"300 K": [0.036, 0.36, 3.4, 22], "600 K": [0.03, 0.29, 2.8, 18], "900 K": [0.022, 0.22, 2.1, 14]}}, "fermi_level_above_the_conduction_band_bottom_eV": {"300 K": [-0.1, -0.03, 0.04, 0.22], "600 K": [-0.25, -0.13, 0.0, 0.19], "900 K": [-0.44, -0.26, -0.07, 0.15]}, "conductivity_mass_in_electron_masses": {"300 K": [1.3, 1.3, 1.3, 1.9], "600 K": [1.5, 1.5, 1.6, 2.3], "900 K": [2.0, 2.0, 2.1, 2.9]}, "seebeck_mass_in_electron_masses": {"300 K": [1.3, 1.3, 1.3, 1.4], "600 K": [1.4, 1.4, 1.4, 1.4], "900 K": [1.4, 1.4, 1.5, 1.5]}, "highest_power_factor_over_relaxation_time_1e10_W_per_m_K2_s": {"300 K": 4.8, "600 K": 11, "900 K": 16}, "doping_at_that_power_factor_per_cm3": {"300 K": 1e+20, "600 K": 3e+20, "900 K": 5e+20}, "seebeck_coefficient_at_that_power_factor_microvolt_per_K": {"300 K": -143, "600 K": -156, "900 K": -171}, "gap_of_these_bands_eV": 3.73}, "ground_state": {"method": "r²SCAN+rVV10", "program": "dft", "energy_above_hull_meV_per_atom": 0, "magnetic_order": "none"}, "notes_on_the_results": {"notes": ["The bands are r²SCAN's, corrected by a fit to HSE06's own levels at 41 k-points. Near the edges the fit misses a point that is left out of it by about 2 meV, on average.", "The bands have a gap of 3.73 eV, against a gap of 2.96 eV in r²SCAN with spin–orbit coupling.", "Within 0.3 eV of their bottom, the conduction bands have minima at Γ (one valley) and at a point near k = (0.42, 0.25, 0.5) (4 valleys, 0.29 eV higher). Here k is in the reciprocal axes of the conventional cell. Valleys with a barrier of under 15 meV between them count as one. Where two bands cross, the interpolation can make the crossing look like a valley.", "The sums count the calculated bands' states within 1.2 eV of the band edges, with BoltzTraP2's limit on the Fermi function's argument (fd._FD_XMAX) set to 60. For the second set, our script finds the mean squared velocity at each energy in bins of 0.005 meV, on up to eight randomly shifted k-meshes.", "BoltzTraP2 interpolated the bands from 244 k-points that symmetry leaves distinct, and misses further points near the edges by about 1 meV. The crystal's lattice planes lie up to 9.0 Å apart, so each k-point near a band edge was put on a line of 12 across the zone, at right angles to those planes. As a check, the sums were repeated with lines of half as many, and with a Fourier series that is smoother from one line to the next, each time with other random shifts. That changes the given tables of Seebeck coefficients and conductivities by 3% or less, with a coefficient's size taken as at least 86 μV/K and at most 500."]}, "run_times": {"this_property": ["r²SCAN single point, 2 runs (12 atoms): 7 s (36 k-points) and 13 s (150 k-points) on 4 vCPUs (AMD EPYC).", "r²SCAN single point with band energies, 3 runs (12 atoms, 36 k-points): from 9 s (bands at 7 k-points) to 15 s (bands at 44 k-points) on 4 vCPUs (AMD EPYC), summing to 35 s.", "r²SCAN+SOC single point with band energies, 4 runs (12 atoms, 36 k-points): from 11 s (bands at 10 k-points) to 93 s (bands at 167 k-points) on 16 vCPUs, summing to 2.7 min.", "r²SCAN+SOC single point with band energies (12 atoms, 36 k-points, bands at 3 k-points): 15 s on 4 vCPUs (AMD EPYC).", "Gaussian-process model of a hybrid's correction to the bands, 3 runs: 1 to 2 s each on 4 vCPUs (AMD EPYC), summing to 4 s.", "HSE06+SOC single point with band energies, 2 runs (12 atoms, 32 k-points, light settings): 4.0 min (bands at 13 k-points) and 4.6 min (bands at 18 k-points) on 16 vCPUs (AMD EPYC).", "BoltzTraP2, band interpolation and Boltzmann transport, 3 runs (12 atoms, 28 bands): from 25 s to 34 s (both of those: 244 irreducible k-points) on 4 vCPUs (AMD EPYC), summing to 86 s.", "BoltzTraP2, band interpolation and search for valleys (12 atoms, 28 bands, 83 irreducible k-points): 2 s on 4 vCPUs (AMD EPYC).", "Together these used 3.2 vCPU-hours."]}}